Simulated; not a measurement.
{"series": "Al(CH3CH(CH2)CH3)Cl* → Al(CH3CH(CH2)CH3)* + Cl* (CH3CH(CH2)CH3 is isobutyl, C4H9), on the clean faces of conductors", "what_changes": "the face", "about": "These values are gathered from the members' own records, and the series may have further members that aren't given here. A pair of members is compared in the methods that have both. The methods disagree on it if two put it in opposite orders, each by more than any stated margin, and it's otherwise too close to tell if one is within that margin. Signs are counted likewise. A percentage is null where the mean size is within the margin. Agreement between methods doesn't show that they're right.", "quantities": [{"quantity": "the reaction's energy, in eV", "methods_and_checks": ["Plane-wave PAW DFT. rev-vdW-DF2 made the structures and vibrations, from starts that learned potentials proposed, and r²SCAN+rVV10, optB88-vdW and RPBE are single points on those structures. optB88-vdW is close kin to rev-vdW-DF2, so their agreement shows little, and RPBE has no dispersion, so it binds large fragments too weakly. A star marks what is adsorbed. Each fragment is alone in its cell on a clean face, where a film that grows is crowded and rough. Energies are electronic, with no zero-point energy unless they say so. Against 9 binding energies of H, O and small molecules on Ru, Rh and Ir, derived from measurements, the mean absolute error was 0.33 eV (29% of the mean size) in rev-vdW-DF2, 0.49 (43%) in r²SCAN+rVV10, 0.33 (29%) in optB88-vdW and 0.29 (25%) in RPBE. In rev-vdW-DF2, all of them were too strong. RPBE's error is mostly that of NH₃ and two alkanes, which it binds too weakly or not at all. In rev-vdW-DF2, 7 differences between them of over 0.2 eV (0.61 on average) were 25% off, and 100% had the right sign. So rev-vdW-DF2 missed our pass mark (0.2 eV and 25%, with differences under 50% off and 85% right in sign). Trends between faces are barely tested. No measured case had a halogen, a precursor or a large ligand, or was on Mo or a compound. In all 26 whole reactions that were checked against tabulated enthalpies (of metal halides, carbonyls and RuO₄), all four methods put the way from the gaseous precursor to the film too far uphill, by a mean 1.6 to 1.9 eV a molecule (47% to 57% of the mean size). Their spread doesn't show this error, and how it's shared among the steps is unknown."], "members": [{"member": "Al₃Sc(111)", "rev-vdW-DF2": 0.06, "r²SCAN+rVV10": 0.01, "optB88-vdW": 0.06, "RPBE": 0.06}, {"member": "Al₃Ta(110)", "rev-vdW-DF2": 0.44, "r²SCAN+rVV10": 0.5, "optB88-vdW": 0.45, "RPBE": 0.37}, {"member": "Al₃Ti(110)", "rev-vdW-DF2": 0.26, "r²SCAN+rVV10": 0.25, "optB88-vdW": 0.26, "RPBE": 0.19}, {"member": "CoAl(110)", "rev-vdW-DF2": -0.22, "r²SCAN+rVV10": -0.28, "optB88-vdW": -0.16, "RPBE": -0.24}, {"member": "D0₂₃-ZrAl₃(110)", "rev-vdW-DF2": 0.03, "r²SCAN+rVV10": 0.03, "optB88-vdW": 0.06, "RPBE": -0.04}, {"member": "IrAl(110)", "rev-vdW-DF2": 0.13, "r²SCAN+rVV10": 0.04, "optB88-vdW": 0.21, "RPBE": 0.1}, {"member": "NiAl(100)", "rev-vdW-DF2": -0.55, "r²SCAN+rVV10": -0.6, "optB88-vdW": -0.54, "RPBE": -0.66}, {"member": "NiAl(110)", "rev-vdW-DF2": 0.43, "r²SCAN+rVV10": 0.33, "optB88-vdW": 0.49, "RPBE": 0.43}, {"member": "Ni₂Al₃(10-11)", "rev-vdW-DF2": -0.47, "r²SCAN+rVV10": -0.5, "optB88-vdW": -0.48, "RPBE": -0.57}, {"member": "RhAl(110)", "rev-vdW-DF2": -0.02, "r²SCAN+rVV10": -0.15, "optB88-vdW": 0.05, "RPBE": -0.01}, {"member": "RuAl(100)", "rev-vdW-DF2": 0.46, "r²SCAN+rVV10": 0.67, "optB88-vdW": 0.51, "RPBE": 0.38}, {"member": "RuAl(110)", "rev-vdW-DF2": 0.06, "r²SCAN+rVV10": 0.05, "optB88-vdW": 0.11, "RPBE": -0.13}, {"member": "γ-TiAl(110)", "rev-vdW-DF2": 0.14, "r²SCAN+rVV10": 0.16, "optB88-vdW": 0.15, "RPBE": 0.09}, {"member": "η₂-CuAl(001)", "rev-vdW-DF2": 0.12, "r²SCAN+rVV10": 0.23, "optB88-vdW": 0.08, "RPBE": -0.02}, {"member": "θ-CuAl₂(001)", "rev-vdW-DF2": 0.27, "r²SCAN+rVV10": 0.25, "optB88-vdW": 0.36, "RPBE": 0.13}, {"member": "θ-CuAl₂(101)", "rev-vdW-DF2": 0.02, "r²SCAN+rVV10": -0.17, "optB88-vdW": 0.13, "RPBE": -0.11}], "agreement": {"margin": 0.05, "all methods but RPBE": {"on_each_member's_sign": {"agree": 10, "disagree": 1, "too_close_to_tell": 5}, "on_each_pair's_order": {"agree": 91, "disagree": 5, "too_close_to_tell": 24}}, "all methods": {"on_each_member's_sign": {"agree": 9, "disagree": 2, "too_close_to_tell": 5}, "on_each_pair's_order": {"agree": 87, "disagree": 10, "too_close_to_tell": 23}}, "r²SCAN+rVV10 against rev-vdW-DF2": {"on_each_member's_sign": {"agree": 10, "disagree": 0, "too_close_to_tell": 6}, "on_each_pair's_order": {"agree": 100, "disagree": 0, "too_close_to_tell": 20}, "mean_difference": -0.0212, "mean_absolute_difference_as_percent_of_the_mean_size": 31.0, "mean_absolute_difference_in_changes_between_members_as_percent_of_their_mean_size": 32.2}, "optB88-vdW against rev-vdW-DF2": {"on_each_member's_sign": {"agree": 13, "disagree": 0, "too_close_to_tell": 3}, "on_each_pair's_order": {"agree": 96, "disagree": 0, "too_close_to_tell": 24}, "mean_difference": 0.0362, "mean_absolute_difference_as_percent_of_the_mean_size": 18.5, "mean_absolute_difference_in_changes_between_members_as_percent_of_their_mean_size": 14.8}, "RPBE against rev-vdW-DF2": {"on_each_member's_sign": {"agree": 11, "disagree": 1, "too_close_to_tell": 4}, "on_each_pair's_order": {"agree": 97, "disagree": 2, "too_close_to_tell": 21}, "mean_difference": -0.0744, "mean_absolute_difference_as_percent_of_the_mean_size": 32.9, "mean_absolute_difference_in_changes_between_members_as_percent_of_their_mean_size": 20.9}}}, {"quantity": "the barrier, as the rise from the reactants to the highest of them, the top and the products, in eV", "methods_and_checks": ["Plane-wave PAW DFT. rev-vdW-DF2 made the structures and vibrations, from starts that learned potentials proposed, and r²SCAN+rVV10, optB88-vdW and RPBE are single points on those structures. optB88-vdW is close kin to rev-vdW-DF2, so their agreement shows little, and RPBE has no dispersion, so it binds large fragments too weakly. A star marks what is adsorbed. Each fragment is alone in its cell on a clean face, where a film that grows is crowded and rough. Energies are electronic, with no zero-point energy unless they say so. Against 15 barriers of small molecules on Ru, Rh, Ir and NiAl, derived from measurements (three are those of functionals that match molecular beams, one of them RPBE), the mean absolute error was 0.41 eV (46% of the mean size) in rev-vdW-DF2, 0.50 (55%) in r²SCAN+rVV10, 0.35 (39%) in optB88-vdW and 0.16 (18%) in RPBE. On average rev-vdW-DF2 put the 7 from the gas 0.56 eV (77%) too low, the 5 splittings on the surface 0.29 eV (31%) too low and the 3 recombinations 0.28 eV (22%) too high. In rev-vdW-DF2, 29 differences between them of over 0.2 eV (0.87 on average) were 58% off, and 86% had the right sign. So rev-vdW-DF2 missed our pass mark (0.2 eV and 25%, with differences under 50% off and 85% right in sign). RPBE met it. Trends between faces are barely tested. No measured case had a halogen, a precursor or a large ligand, or was on Mo or a silicide. In all 26 whole reactions that were checked against tabulated enthalpies (of metal halides, carbonyls and RuO₄), all four methods put the way from the gaseous precursor to the film too far uphill, by a mean 1.6 to 1.9 eV a molecule (47% to 57% of the mean size). Their spread doesn't show this error, and how it's shared among the steps is unknown."], "members": [{"member": "Al₃Sc(111)", "rev-vdW-DF2": 0.19, "r²SCAN+rVV10": 0.18, "optB88-vdW": 0.17, "RPBE": 0.19}, {"member": "Al₃Ta(110)", "note": "In DFT a rough band between a minimum of the reactants and one of the products showed no saddle above both, so the top is the highest minimum on it.", "rev-vdW-DF2": 0.44, "r²SCAN+rVV10": 0.5, "optB88-vdW": 0.45, "RPBE": 0.37}, {"member": "Al₃Ti(110)", "rev-vdW-DF2": 0.26, "r²SCAN+rVV10": 0.25, "optB88-vdW": 0.26, "RPBE": 0.24}, {"member": "CoAl(110)", "rev-vdW-DF2": 0.16, "r²SCAN+rVV10": 0.17, "optB88-vdW": 0.19, "RPBE": 0.17}, {"member": "D0₂₃-ZrAl₃(110)", "rev-vdW-DF2": 0.13, "r²SCAN+rVV10": 0.15, "optB88-vdW": 0.13, "RPBE": 0.12}, {"member": "IrAl(110)", "rev-vdW-DF2": 0.23, "r²SCAN+rVV10": 0.17, "optB88-vdW": 0.27, "RPBE": 0.25}, {"member": "NiAl(100)", "rev-vdW-DF2": 0.11, "r²SCAN+rVV10": 0.16, "optB88-vdW": 0.08, "RPBE": 0.07}, {"member": "NiAl(110)", "note": "In DFT a rough band between a minimum of the reactants and one of the products showed no saddle above both, so the top is the highest minimum on it.", "rev-vdW-DF2": 0.43, "r²SCAN+rVV10": 0.34, "optB88-vdW": 0.49, "RPBE": 0.47}, {"member": "Ni₂Al₃(10-11)", "rev-vdW-DF2": 0.04, "r²SCAN+rVV10": 0.07, "optB88-vdW": 0.02, "RPBE": 0.0}, {"member": "RhAl(110)", "rev-vdW-DF2": 0.12, "r²SCAN+rVV10": 0.06, "optB88-vdW": 0.14, "RPBE": 0.13}, {"member": "RuAl(100)", "rev-vdW-DF2": 0.56, "r²SCAN+rVV10": 0.68, "optB88-vdW": 0.53, "RPBE": 0.45}, {"member": "RuAl(110)", "rev-vdW-DF2": 0.23, "r²SCAN+rVV10": 0.25, "optB88-vdW": 0.24, "RPBE": 0.04}, {"member": "γ-TiAl(110)", "rev-vdW-DF2": 0.16, "r²SCAN+rVV10": 0.19, "optB88-vdW": 0.15, "RPBE": 0.16}, {"member": "η₂-CuAl(001)", "rev-vdW-DF2": 0.49, "r²SCAN+rVV10": 0.68, "optB88-vdW": 0.44, "RPBE": 0.35}, {"member": "θ-CuAl₂(001)", "rev-vdW-DF2": 0.43, "r²SCAN+rVV10": 0.44, "optB88-vdW": 0.5, "RPBE": 0.38}, {"member": "θ-CuAl₂(101)", "rev-vdW-DF2": 0.36, "r²SCAN+rVV10": 0.23, "optB88-vdW": 0.37, "RPBE": 0.34}], "agreement": {"margin": 0.05, "all methods but RPBE": {"on_each_member's_sign": {"agree": 15, "disagree": 0, "too_close_to_tell": 1}, "on_each_pair's_order": {"agree": 81, "disagree": 2, "too_close_to_tell": 37}}, "all methods": {"on_each_member's_sign": {"agree": 14, "disagree": 0, "too_close_to_tell": 2}, "on_each_pair's_order": {"agree": 72, "disagree": 11, "too_close_to_tell": 37}}, "r²SCAN+rVV10 against rev-vdW-DF2": {"on_each_member's_sign": {"agree": 15, "disagree": 0, "too_close_to_tell": 1}, "on_each_pair's_order": {"agree": 87, "disagree": 0, "too_close_to_tell": 33}, "mean_difference": 0.0113, "mean_absolute_difference_as_percent_of_the_mean_size": 20.7, "mean_absolute_difference_in_changes_between_members_as_percent_of_their_mean_size": 47.0}, "optB88-vdW against rev-vdW-DF2": {"on_each_member's_sign": {"agree": 15, "disagree": 0, "too_close_to_tell": 1}, "on_each_pair's_order": {"agree": 92, "disagree": 1, "too_close_to_tell": 27}, "mean_difference": 0.00563, "mean_absolute_difference_as_percent_of_the_mean_size": 9.4, "mean_absolute_difference_in_changes_between_members_as_percent_of_their_mean_size": 20.9}, "RPBE against rev-vdW-DF2": {"on_each_member's_sign": {"agree": 14, "disagree": 0, "too_close_to_tell": 2}, "on_each_pair's_order": {"agree": 86, "disagree": 5, "too_close_to_tell": 29}, "mean_difference": -0.0381, "mean_absolute_difference_as_percent_of_the_mean_size": 17.7, "mean_absolute_difference_in_changes_between_members_as_percent_of_their_mean_size": 37.2}}}]}